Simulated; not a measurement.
{"material": "amorphous Ga₀.₈Sr₀.₂O₁.₄ on 4H-SiC", "family": "amorphous insulators on GaN and silicon carbide", "design": {"channel": "4H-SiC", "host": "Ga", "guest": "Sr", "share": 0.2, "nitrogen": 0}, "what": "one periodic stack of amorphous Ga₀.₈Sr₀.₂O₁.₄ and 4H-SiC(0001), with two interfaces", "formula": "Ga36Sr9C120H24O75Si120", "method": "Quenched from the melt with the learned potential PET-MAD, and partly relaxed in r²SCAN with the channel's inner planes held. The barriers use this stack's line-up, HSE06 edges for the channel, and dielectric-dependent PBE0 edges for the vibrating glass. The channel is two mirrored halves, whose backs are capped with hydrogen and face each other across a gap.", "check_against_measurements": {"summary": "Barriers for holes were compared with 18 photoemission values from three groups, mostly of simple oxides on GaN. A change of insulator within one group's values was 0.63 eV off, against 1.03 eV for predicting no change, but among the metal oxides alone it was hardly better than predicting no change. Barriers for electrons failed the same check (1.6 eV off, no better than no change), and oxynitrides, the interface's own dipole and the other properties are unchecked.", "properties": {"barrier for holes": {"bar": "missed, with an error in a change of 0.63 eV, where 0.5 was allowed and predicting no change gives 1.03", "least_change_taken_as_resolved": "0.65 eV"}}, "failed": {"barrier for electrons": "an error in a change of 1.63 eV, against a bar of 0.50 and 1.60 for predicting no change"}}, "known_limit": "Against 12 measured cases on GaN and SiC, ten of this method's conduction edges were within about 0.8 eV, as often high as low. MgO's was about 3 eV too low, and that of an oxide of Al and Ti 1.5 eV too high. So a change in the barrier for electrons between insulators was no better than predicting none.", "caveats": ["By our own rule, a cell is partly crystallised if its cations' strongest Bragg peak is over half a perfect crystal's. Glassy ones have 0.15 to 0.4 of it, and some lie between.", "The hybrid's gaps of these glasses can miss those of real films by about 2 eV either way. Silica's is 9.9 eV against a measured 8.9 (Afanas'ev and Stesmans, 2000), and MgO's barriers on GaN are 2.3 eV for holes and 0.1 for electrons, against a measured 1.2 and 2.8 (Supardan and colleagues, 2019)."], "quench_ps": 13.8, "partly_crystallised": false, "strongest_bragg_peak_of_the_cations": 0.211, "barriers_ev": {"electrons": -1.183, "holes": 3.202}, "r2scan_gap_at_one_k_point_ev": 1.414, "largest_force_left_ev_angstrom": 0.123, "structure_from_learned_potential": {"lattice_angstrom": [[9.228, 5.328, 0.0], [-9.228, 5.328, 0.0], [0.0, 0.0, 45.531]], "sites_fractional": [["Si", 0.9971, 0.5018, 0.6013], ["Si", 0.1657, 0.8364, 0.6019], ["Si", 0.9947, 0.0065, 0.604], ["Si", 0.1642, 0.3375, 0.6012], ["Si", 0.33, 0.6706, 0.6018], ["Si", 0.3312, 0.1697, 0.6019], ["Si", 0.4993, 0.504, 0.6025], ["Si", 0.6629, 0.8342, 0.6027], ["Si", 0.4995, 0.0043, 0.6023], ["Si", 0.6697, 0.3415, 0.6022], ["Si", 0.8347, 0.6713, 0.6037], ["Si", 0.8289, 0.1699, 0.6018], ["C", 0.1639, 0.6691, 0.5876], ["C", 0.3325, 0.0037, 0.5882], ["C", 0.1636, 0.169, 0.5886], ["C", 0.3325, 0.504, 0.5881], ["C", 0.4985, 0.8365, 0.5883], ["C", 0.4991, 0.3364, 0.5885], ["C", 0.6669, 0.6692, 0.5891], ["C", 0.8295, 0.0019, 0.5886], ["C", 0.6642, 0.171, 0.5882], ["C", 0.8338, 0.5062, 0.5876], ["C", 0.999, 0.8399, 0.5897], ["C", 0.9978, 0.3351, 0.5878], ["Si", 0.166, 0.6669, 0.5466], ["Si", 0.3334, 0.0007, 0.5468], ["Si", 0.1657, 0.1665, 0.5469], ["Si", 0.3333, 0.5008, 0.5468], ["Si", 0.4999, 0.8339, 0.5469], ["Si", 0.4999, 0.3338, 0.547], ["Si", 0.6668, 0.6669, 0.5472], ["Si", 0.8328, 0.0001, 0.547], ["Si", 0.666, 0.1673, 0.5469], ["Si", 0.8333, 0.5013, 0.5467], ["Si", 0.9995, 0.8346, 0.5474], ["Si", 0.9996, 0.3335, 0.5466], ["C", 0.1667, 0.5, 0.5329], ["C", 0.3333, 0.8333, 0.5329], ["C", 0.1667, 1.0, 0.5329], ["C", 0.3333, 0.3333, 0.5329], ["C", 0.5, 0.6667, 0.5329], ["C", 0.5, 0.1667, 0.5329], ["C", 0.6667, 0.5, 0.5329], ["C", 0.8333, 0.8333, 0.5329], ["C", 0.6667, 1.0, 0.5329], ["C", 0.8333, 0.3333, 0.5329], ["C", 0.0, 0.6667, 0.5329], ["C", 0.0, 0.1667, 0.5329], ["Si", 0.1667, 0.5, 0.4913], ["Si", 0.3333, 0.8333, 0.4913], ["Si", 0.1667, 1.0, 0.4913], ["Si", 0.3333, 0.3333, 0.4913], ["Si", 0.5, 0.6667, 0.4913], ["Si", 0.5, 0.1667, 0.4913], ["Si", 0.6667, 0.5, 0.4913], ["Si", 0.8333, 0.8333, 0.4913], ["Si", 0.6667, 1.0, 0.4913], ["Si", 0.8333, 0.3333, 0.4913], ["Si", 0.0, 0.6667, 0.4913], ["Si", 0.0, 0.1667, 0.4913], ["C", 0.1667, 0.6667, 0.4774], ["C", 0.3333, 0.0, 0.4774], ["C", 0.1667, 0.1667, 0.4774], ["C", 0.3333, 0.5, 0.4774], ["C", 0.5, 0.8333, 0.4774], ["C", 0.5, 0.3333, 0.4774], ["C", 0.6667, 0.6667, 0.4774], ["C", 0.8333, 0.0, 0.4774], ["C", 0.6667, 0.1667, 0.4774], ["C", 0.8333, 0.5, 0.4774], ["C", 0.0, 0.8333, 0.4774], ["C", 0.0, 0.3333, 0.4774], ["Si", 0.1667, 0.6667, 0.436], ["Si", 0.3333, 0.0, 0.436], ["Si", 0.1667, 0.1667, 0.436], ["Si", 0.3333, 0.5, 0.436], ["Si", 0.5, 0.8333, 0.436], ["Si", 0.5, 0.3333, 0.436], ["Si", 0.6667, 0.6667, 0.436], ["Si", 0.8333, 0.0, 0.436], ["Si", 0.6667, 0.1667, 0.436], ["Si", 0.8333, 0.5, 0.436], ["Si", 0.0, 0.8333, 0.436], ["Si", 0.0, 0.3333, 0.436], ["C", 1.0, 0.5, 0.4223], ["C", 0.1667, 0.8333, 0.4223], ["C", 0.0, 0.0, 0.4223], ["C", 0.1667, 0.3333, 0.4223], ["C", 0.3333, 0.6667, 0.4223], ["C", 0.3333, 0.1667, 0.4223], ["C", 0.5, 0.5, 0.4223], ["C", 0.6667, 0.8333, 0.4223], ["C", 0.5, 1.0, 0.4223], ["C", 0.6667, 0.3333, 0.4223], ["C", 0.8333, 0.6667, 0.4223], ["C", 0.8333, 0.1667, 0.4223], ["Si", 1.0, 0.5, 0.3807], ["Si", 0.1667, 0.8333, 0.3807], ["Si", 0.0, 0.0, 0.3807], ["Si", 0.1667, 0.3333, 0.3807], ["Si", 0.3333, 0.6667, 0.3807], ["Si", 0.3333, 0.1667, 0.3807], ["Si", 0.5, 0.5, 0.3807], ["Si", 0.6667, 0.8333, 0.3807], ["Si", 0.5, 1.0, 0.3807], ["Si", 0.6667, 0.3333, 0.3807], ["Si", 0.8333, 0.6667, 0.3807], ["Si", 0.8333, 0.1667, 0.3807], ["C", 0.1667, 0.6667, 0.3668], ["C", 0.3333, 0.0, 0.3668], ["C", 0.1667, 0.1667, 0.3668], ["C", 0.3333, 0.5, 0.3668], ["C", 0.5, 0.8333, 0.3668], ["C", 0.5, 0.3333, 0.3668], ["C", 0.6667, 0.6667, 0.3668], ["C", 0.8333, 0.0, 0.3668], ["C", 0.6667, 0.1667, 0.3668], ["C", 0.8333, 0.5, 0.3668], ["C", 0.0, 0.8333, 0.3668], ["C", 0.0, 0.3333, 0.3668], ["H", 0.1667, 0.6667, 0.3433], ["H", 0.3333, 0.0, 0.3433], ["H", 0.1667, 0.1667, 0.3433], ["H", 0.3333, 0.5, 0.3433], ["H", 0.5, 0.8333, 0.3433], ["H", 0.5, 0.3333, 0.3433], ["H", 0.6667, 0.6667, 0.3433], ["H", 0.8333, 0.0, 0.3433], ["H", 0.6667, 0.1667, 0.3433], ["H", 0.8333, 0.5, 0.3433], ["H", 0.0, 0.8333, 0.3433], ["H", 0.0, 0.3333, 0.3433], ["Si", 0.9967, 0.4961, 0.001], ["Si", 0.1668, 0.8313, 0.9988], ["Si", 0.0035, 0.001, 0.9979], ["Si", 0.1621, 0.3285, 0.0008], ["Si", 0.3302, 0.6583, 0.998], ["Si", 0.3297, 0.1669, 0.9995], ["Si", 0.495, 0.4955, 0.0003], ["Si", 0.6652, 0.8306, 0.9994], ["Si", 0.4967, 0.9981, 0.9983], ["Si", 0.66, 0.3312, 0.0015], ["Si", 0.8333, 0.6641, 0.9998], ["Si", 0.8304, 0.1655, 0.0009], ["C", 0.1657, 0.664, 0.0129], ["C", 0.3317, 0.9992, 0.013], ["C", 0.164, 0.1639, 0.0143], ["C", 0.3301, 0.4959, 0.0141], ["C", 0.4971, 0.8302, 0.0121], ["C", 0.4955, 0.3312, 0.0144], ["C", 0.6649, 0.6641, 0.0135], ["C", 0.8332, 0.9983, 0.0125], ["C", 0.6627, 0.1637, 0.0139], ["C", 0.8305, 0.4977, 0.0144], ["C", 0.9999, 0.8323, 0.0126], ["C", 0.9968, 0.3305, 0.0147], ["Si", 0.1669, 0.6664, 0.0548], ["Si", 0.333, 0.9998, 0.0547], ["Si", 0.1661, 0.1658, 0.0553], ["Si", 0.3329, 0.4995, 0.0552], ["Si", 0.4992, 0.8326, 0.0544], ["Si", 0.4989, 0.3329, 0.0555], ["Si", 0.6663, 0.6662, 0.0551], ["Si", 0.8337, 0.9997, 0.0547], ["Si", 0.6656, 0.1657, 0.0553], ["Si", 0.8331, 0.4999, 0.0555], ["Si", 0.0003, 0.8335, 0.0546], ["Si", 0.9995, 0.3329, 0.0557], ["C", 0.1667, 0.5, 0.069], ["C", 0.3333, 0.8333, 0.069], ["C", 0.1667, 1.0, 0.069], ["C", 0.3333, 0.3333, 0.069], ["C", 0.5, 0.6667, 0.069], ["C", 0.5, 0.1667, 0.069], ["C", 0.6667, 0.5, 0.069], ["C", 0.8333, 0.8333, 0.069], ["C", 0.6667, 1.0, 0.069], ["C", 0.8333, 0.3333, 0.069], ["C", 0.0, 0.6667, 0.069], ["C", 0.0, 0.1667, 0.069], ["Si", 0.1667, 0.5, 0.1106], ["Si", 0.3333, 0.8333, 0.1106], ["Si", 0.1667, 1.0, 0.1106], ["Si", 0.3333, 0.3333, 0.1106], ["Si", 0.5, 0.6667, 0.1106], ["Si", 0.5, 0.1667, 0.1106], ["Si", 0.6667, 0.5, 0.1106], ["Si", 0.8333, 0.8333, 0.1106], ["Si", 0.6667, 1.0, 0.1106], ["Si", 0.8333, 0.3333, 0.1106], ["Si", 0.0, 0.6667, 0.1106], ["Si", 0.0, 0.1667, 0.1106], ["C", 0.1667, 0.6667, 0.1245], ["C", 0.3333, 0.0, 0.1245], ["C", 0.1667, 0.1667, 0.1245], ["C", 0.3333, 0.5, 0.1245], ["C", 0.5, 0.8333, 0.1245], ["C", 0.5, 0.3333, 0.1245], ["C", 0.6667, 0.6667, 0.1245], ["C", 0.8333, 0.0, 0.1245], ["C", 0.6667, 0.1667, 0.1245], ["C", 0.8333, 0.5, 0.1245], ["C", 0.0, 0.8333, 0.1245], ["C", 0.0, 0.3333, 0.1245], ["Si", 0.1667, 0.6667, 0.1659], ["Si", 0.3333, 0.0, 0.1659], ["Si", 0.1667, 0.1667, 0.1659], ["Si", 0.3333, 0.5, 0.1659], ["Si", 0.5, 0.8333, 0.1659], ["Si", 0.5, 0.3333, 0.1659], ["Si", 0.6667, 0.6667, 0.1659], ["Si", 0.8333, 0.0, 0.1659], ["Si", 0.6667, 0.1667, 0.1659], ["Si", 0.8333, 0.5, 0.1659], ["Si", 0.0, 0.8333, 0.1659], ["Si", 0.0, 0.3333, 0.1659], ["C", 1.0, 0.5, 0.1796], ["C", 0.1667, 0.8333, 0.1796], ["C", 0.0, 0.0, 0.1796], ["C", 0.1667, 0.3333, 0.1796], ["C", 0.3333, 0.6667, 0.1796], ["C", 0.3333, 0.1667, 0.1796], ["C", 0.5, 0.5, 0.1796], ["C", 0.6667, 0.8333, 0.1796], ["C", 0.5, 1.0, 0.1796], ["C", 0.6667, 0.3333, 0.1796], ["C", 0.8333, 0.6667, 0.1796], ["C", 0.8333, 0.1667, 0.1796], ["Si", 1.0, 0.5, 0.2212], ["Si", 0.1667, 0.8333, 0.2212], ["Si", 0.0, 0.0, 0.2212], ["Si", 0.1667, 0.3333, 0.2212], ["Si", 0.3333, 0.6667, 0.2212], ["Si", 0.3333, 0.1667, 0.2212], ["Si", 0.5, 0.5, 0.2212], ["Si", 0.6667, 0.8333, 0.2212], ["Si", 0.5, 1.0, 0.2212], ["Si", 0.6667, 0.3333, 0.2212], ["Si", 0.8333, 0.6667, 0.2212], ["Si", 0.8333, 0.1667, 0.2212], ["C", 0.1667, 0.6667, 0.2351], ["C", 0.3333, 0.0, 0.2351], ["C", 0.1667, 0.1667, 0.2351], ["C", 0.3333, 0.5, 0.2351], ["C", 0.5, 0.8333, 0.2351], ["C", 0.5, 0.3333, 0.2351], ["C", 0.6667, 0.6667, 0.2351], ["C", 0.8333, 0.0, 0.2351], ["C", 0.6667, 0.1667, 0.2351], ["C", 0.8333, 0.5, 0.2351], ["C", 0.0, 0.8333, 0.2351], ["C", 0.0, 0.3333, 0.2351], ["H", 0.1667, 0.6667, 0.2586], ["H", 0.3333, 0.0, 0.2586], ["H", 0.1667, 0.1667, 0.2586], ["H", 0.3333, 0.5, 0.2586], ["H", 0.5, 0.8333, 0.2586], ["H", 0.5, 0.3333, 0.2586], ["H", 0.6667, 0.6667, 0.2586], ["H", 0.8333, 0.0, 0.2586], ["H", 0.6667, 0.1667, 0.2586], ["H", 0.8333, 0.5, 0.2586], ["H", 0.0, 0.8333, 0.2586], ["H", 0.0, 0.3333, 0.2586], ["Ga", 0.2988, 0.3858, 0.7284], ["Ga", 0.6927, 0.0427, 0.7227], ["O", 0.1431, 0.148, 0.8505], ["O", 0.0192, 0.6295, 0.6865], ["O", 0.4888, 0.4989, 0.6384], ["O", 0.0172, 0.0141, 0.962], ["O", 0.3545, 0.3181, 0.7601], ["O", 0.4919, 0.0021, 0.6384], ["O", 0.1529, 0.3193, 0.9653], ["O", 0.187, 0.4408, 0.8533], ["O", 0.6556, 0.3305, 0.9656], ["Ga", 0.1838, 0.1199, 0.935], ["O", 0.6816, 0.2383, 0.768], ["Ga", 0.2399, 0.1109, 0.7546], ["O", 0.0989, 0.0713, 0.7275], ["O", 0.6728, 0.8227, 0.9631], ["Ga", 0.6639, 0.6555, 0.949], ["O", 0.821, 0.1722, 0.6372], ["O", 0.9932, 0.2306, 0.6919], ["O", 0.0501, 0.0793, 0.904], ["O", 0.8144, 0.0237, 0.8148], ["O", 0.7848, 0.3613, 0.9127], ["Ga", 0.5432, 0.4798, 0.7767], ["O", 0.9128, 0.4806, 0.7493], ["O", 0.4833, 0.6956, 0.8671], ["Ga", 0.5893, 0.4525, 0.835], ["O", 0.3048, 0.8011, 0.9076], ["Ga", 0.8115, 0.3262, 0.9501], ["Sr", 0.8804, 0.8679, 0.7828], ["O", 0.1672, 0.5056, 0.9093], ["Sr", 0.1871, 0.3168, 0.8065], ["Ga", 0.5251, 0.7194, 0.7375], ["Ga", 0.824, 0.3212, 0.8761], ["O", 0.1756, 0.8399, 0.6376], ["O", 0.3031, 0.9473, 0.6906], ["Ga", 0.2082, 0.0469, 0.8246], ["O", 0.5227, 0.8937, 0.7411], ["O", 0.1844, 0.7133, 0.7404], ["Ga", 0.1684, 0.5433, 0.7574], ["Sr", 0.0211, 0.6384, 0.9245], ["O", 0.3365, 0.5737, 0.7352], ["O", 0.4945, 0.9988, 0.9623], ["O", 0.1342, 0.062, 0.7885], ["O", 0.6537, 0.6194, 0.9104], ["O", 0.2926, 0.0443, 0.9141], ["O", 0.8282, 0.0782, 0.7529], ["Ga", 0.5162, 0.1384, 0.8411], ["O", 0.4157, 0.7838, 0.6883], ["O", 0.3232, 0.6794, 0.6375], ["O", 0.6863, 0.3596, 0.6377], ["O", 0.929, 0.2178, 0.8778], ["Ga", 0.35, 0.8759, 0.7226], ["O", 0.1684, 0.3409, 0.6376], ["Ga", 0.8493, 0.453, 0.7904], ["O", 0.328, 0.1796, 0.6384], ["Ga", 0.7225, 0.351, 0.7318], ["Ga", 0.9976, 0.649, 0.7252], ["O", 0.5996, 0.679, 0.7038], ["O", 0.0063, 0.8784, 0.8322], ["Sr", 0.0524, 0.8902, 0.6768], ["Ga", 0.2908, 0.6164, 0.8797], ["O", 0.7436, 0.9681, 0.6908], ["O", 0.9344, 0.503, 0.8602], ["O", 0.9868, 0.6228, 0.8101], ["Ga", 0.5851, 0.7979, 0.6738], ["O", 0.3394, 0.3419, 0.6933], ["Sr", 0.5136, 0.3252, 0.9192], ["O", 0.1717, 0.8287, 0.9628], ["O", 0.8907, 0.7407, 0.7283], ["O", 0.2315, 0.7093, 0.852], ["O", 0.6872, 0.4654, 0.7995], ["O", 0.9067, 0.327, 0.8059], ["O", 0.9803, 0.4812, 0.9651], ["O", 0.1163, 0.3464, 0.7473], ["O", 0.322, 0.0019, 0.8499], ["O", 0.6031, 0.6849, 0.7703], ["Ga", 0.7987, 0.063, 0.8532], ["O", 0.8473, 0.6729, 0.6399], ["Ga", 0.2371, 0.8638, 0.8777], ["Sr", 0.5155, 0.1986, 0.673], ["O", 0.8245, 0.1729, 0.9645], ["Ga", 0.3281, 0.3423, 0.6537], ["Ga", 0.2566, 0.4671, 0.9399], ["O", 0.8, 0.9103, 0.8745], ["Ga", 0.0885, 0.5369, 0.8316], ["O", 0.666, 0.8324, 0.6384], ["Ga", 0.8511, 0.5184, 0.6584], ["Ga", 0.6557, 0.7107, 0.8769], ["Ga", 0.7704, 0.1417, 0.7913], ["Ga", 0.9976, 0.1691, 0.7289], ["O", 0.9848, 0.0172, 0.6406], ["O", 0.6246, 0.4544, 0.7419], ["O", 0.3595, 0.0313, 0.7501], ["Ga", 0.0085, 0.9618, 0.8707], ["O", 0.4978, 0.498, 0.9638], ["Sr", 0.8298, 0.015, 0.9289], ["O", 0.7327, 0.6345, 0.8497], ["O", 0.9895, 0.4948, 0.637], ["O", 0.7342, 0.4602, 0.6934], ["Sr", 0.4548, 0.7331, 0.8151], ["Ga", 0.7114, 0.5991, 0.7136], ["Ga", 0.8896, 0.0967, 0.6631], ["O", 0.5667, 0.3139, 0.8608], ["O", 0.6683, 0.1877, 0.71], ["Ga", 0.1359, 0.2807, 0.8814], ["O", 0.2755, 0.3286, 0.9132], ["O", 0.8279, 0.6594, 0.9635], ["Ga", 0.3345, 0.8472, 0.6575], ["O", 0.0338, 0.7976, 0.8818], ["O", 0.5644, 0.0324, 0.807], ["O", 0.3303, 0.1777, 0.9639], ["O", 0.4137, 0.1763, 0.8085], ["O", 0.2078, 0.5582, 0.7965], ["Ga", 0.4919, 0.1115, 0.7801], ["Sr", 0.1513, 0.5009, 0.6744], ["Ga", 0.9303, 0.6798, 0.8457], ["O", 0.4572, 0.4812, 0.8136], ["O", 0.3244, 0.6371, 0.9624], ["O", 0.6737, 0.1368, 0.8612], ["Ga", 0.3354, 0.9313, 0.9387]]}, "structure_after_r2scan": {"lattice_angstrom": [[9.228, 5.328, 0.0], [-9.228, 5.328, 0.0], [0.0, 0.0, 45.531]], "sites_fractional": [["Si", 0.9993, 0.4992, 0.6008], ["Si", 0.1687, 0.8342, 0.6016], ["Si", 0.9977, 0.0032, 0.6033], ["Si", 0.167, 0.3347, 0.601], ["Si", 0.3313, 0.6675, 0.6014], ["Si", 0.3336, 0.1669, 0.6016], ["Si", 0.5012, 0.5026, 0.6023], ["Si", 0.6651, 0.8322, 0.6022], ["Si", 0.5014, 0.0017, 0.6019], ["Si", 0.6706, 0.3388, 0.6018], ["Si", 0.8368, 0.6691, 0.6036], ["Si", 0.8314, 0.1679, 0.602], ["C", 0.1655, 0.6668, 0.5875], ["C", 0.3346, 0.0016, 0.5881], ["C", 0.166, 0.1667, 0.5885], ["C", 0.3341, 0.5019, 0.5881], ["C", 0.4999, 0.834, 0.5883], ["C", 0.5006, 0.3349, 0.5884], ["C", 0.6689, 0.6674, 0.5891], ["C", 0.8317, 0.0003, 0.5886], ["C", 0.6664, 0.1691, 0.5884], ["C", 0.8353, 0.5038, 0.5877], ["C", 0.0012, 0.8372, 0.5897], ["C", 0.0001, 0.3329, 0.5879], ["Si", 0.1663, 0.6666, 0.5464], ["Si", 0.3337, 0.0005, 0.5467], ["Si", 0.1662, 0.1662, 0.5468], ["Si", 0.3335, 0.5005, 0.5466], ["Si", 0.5001, 0.8334, 0.5468], ["Si", 0.5002, 0.3336, 0.5469], ["Si", 0.6672, 0.6664, 0.5471], ["Si", 0.8331, 0.9999, 0.547], ["Si", 0.6664, 0.1669, 0.5468], ["Si", 0.8336, 0.501, 0.5466], ["Si", 0.9999, 0.834, 0.5473], ["Si", 0.0001, 0.3331, 0.5465], ["C", 0.1667, 0.5, 0.5329], ["C", 0.3333, 0.8333, 0.5329], ["C", 0.1667, 1.0, 0.5329], ["C", 0.3333, 0.3333, 0.5329], ["C", 0.5, 0.6667, 0.5329], ["C", 0.5, 0.1667, 0.5329], ["C", 0.6667, 0.5, 0.5329], ["C", 0.8333, 0.8333, 0.5329], ["C", 0.6667, 1.0, 0.5329], ["C", 0.8333, 0.3333, 0.5329], ["C", 0.0, 0.6667, 0.5329], ["C", 0.0, 0.1667, 0.5329], ["Si", 0.1667, 0.5, 0.4913], ["Si", 0.3333, 0.8333, 0.4913], ["Si", 0.1667, 1.0, 0.4913], ["Si", 0.3333, 0.3333, 0.4913], ["Si", 0.5, 0.6667, 0.4913], ["Si", 0.5, 0.1667, 0.4913], ["Si", 0.6667, 0.5, 0.4913], ["Si", 0.8333, 0.8333, 0.4913], ["Si", 0.6667, 1.0, 0.4913], ["Si", 0.8333, 0.3333, 0.4913], ["Si", 0.0, 0.6667, 0.4913], ["Si", 0.0, 0.1667, 0.4913], ["C", 0.1667, 0.6667, 0.4774], ["C", 0.3333, 0.0, 0.4774], ["C", 0.1667, 0.1667, 0.4774], ["C", 0.3333, 0.5, 0.4774], ["C", 0.5, 0.8333, 0.4774], ["C", 0.5, 0.3333, 0.4774], ["C", 0.6667, 0.6667, 0.4774], ["C", 0.8333, 0.0, 0.4774], ["C", 0.6667, 0.1667, 0.4774], ["C", 0.8333, 0.5, 0.4774], ["C", 0.0, 0.8333, 0.4774], ["C", 0.0, 0.3333, 0.4774], ["Si", 0.1667, 0.6667, 0.436], ["Si", 0.3333, 0.0, 0.436], ["Si", 0.1667, 0.1667, 0.436], ["Si", 0.3333, 0.5, 0.436], ["Si", 0.5, 0.8333, 0.436], ["Si", 0.5, 0.3333, 0.436], ["Si", 0.6667, 0.6667, 0.436], ["Si", 0.8333, 0.0, 0.436], ["Si", 0.6667, 0.1667, 0.436], ["Si", 0.8333, 0.5, 0.436], ["Si", 0.0, 0.8333, 0.436], ["Si", 0.0, 0.3333, 0.436], ["C", 1.0, 0.5, 0.4223], ["C", 0.1667, 0.8333, 0.4223], ["C", 0.0, 0.0, 0.4223], ["C", 0.1667, 0.3333, 0.4223], ["C", 0.3333, 0.6667, 0.4223], ["C", 0.3333, 0.1667, 0.4223], ["C", 0.5, 0.5, 0.4223], ["C", 0.6667, 0.8333, 0.4223], ["C", 0.5, 1.0, 0.4223], ["C", 0.6667, 0.3333, 0.4223], ["C", 0.8333, 0.6667, 0.4223], ["C", 0.8333, 0.1667, 0.4223], ["Si", 1.0, 0.5, 0.3807], ["Si", 0.1667, 0.8333, 0.3807], ["Si", 0.0, 0.0, 0.3807], ["Si", 0.1667, 0.3333, 0.3807], ["Si", 0.3333, 0.6667, 0.3807], ["Si", 0.3333, 0.1667, 0.3807], ["Si", 0.5, 0.5, 0.3807], ["Si", 0.6667, 0.8333, 0.3807], ["Si", 0.5, 1.0, 0.3807], ["Si", 0.6667, 0.3333, 0.3807], ["Si", 0.8333, 0.6667, 0.3807], ["Si", 0.8333, 0.1667, 0.3807], ["C", 0.1667, 0.6667, 0.3668], ["C", 0.3333, 0.0, 0.3668], ["C", 0.1667, 0.1667, 0.3668], ["C", 0.3333, 0.5, 0.3668], ["C", 0.5, 0.8333, 0.3668], ["C", 0.5, 0.3333, 0.3668], ["C", 0.6667, 0.6667, 0.3668], ["C", 0.8333, 0.0, 0.3668], ["C", 0.6667, 0.1667, 0.3668], ["C", 0.8333, 0.5, 0.3668], ["C", 0.0, 0.8333, 0.3668], ["C", 0.0, 0.3333, 0.3668], ["H", 0.1667, 0.6667, 0.3433], ["H", 0.3333, 0.0, 0.3433], ["H", 0.1667, 0.1667, 0.3433], ["H", 0.3333, 0.5, 0.3433], ["H", 0.5, 0.8333, 0.3433], ["H", 0.5, 0.3333, 0.3433], ["H", 0.6667, 0.6667, 0.3433], ["H", 0.8333, 0.0, 0.3433], ["H", 0.6667, 0.1667, 0.3433], ["H", 0.8333, 0.5, 0.3433], ["H", 0.0, 0.8333, 0.3433], ["H", 0.0, 0.3333, 0.3433], ["Si", 0.9993, 0.4993, 0.0002], ["Si", 0.1673, 0.8303, 0.9994], ["Si", 0.0058, 0.0011, 0.9989], ["Si", 0.1637, 0.33, 0.0005], ["Si", 0.3327, 0.666, 0.0003], ["Si", 0.3311, 0.1627, 0.9985], ["Si", 0.4948, 0.4975, 0.0007], ["Si", 0.6673, 0.8329, 0.9995], ["Si", 0.4998, 0.9982, 0.999], ["Si", 0.6644, 0.332, 0.0002], ["Si", 0.8319, 0.6641, 0.0017], ["Si", 0.8331, 0.1653, 0.0005], ["C", 0.1663, 0.6648, 0.0137], ["C", 0.3331, 0.998, 0.0132], ["C", 0.1679, 0.1662, 0.0139], ["C", 0.3309, 0.4988, 0.014], ["C", 0.5006, 0.8323, 0.0133], ["C", 0.4976, 0.3318, 0.0127], ["C", 0.6637, 0.6646, 0.0139], ["C", 0.835, 0.9988, 0.0127], ["C", 0.6654, 0.1649, 0.0134], ["C", 0.8322, 0.498, 0.0143], ["C", 0.0009, 0.8319, 0.0132], ["C", 0.9986, 0.3322, 0.014], ["Si", 0.1664, 0.6663, 0.0553], ["Si", 0.3331, 0.9996, 0.0548], ["Si", 0.167, 0.1663, 0.0551], ["Si", 0.3329, 0.4998, 0.0554], ["Si", 0.5001, 0.8332, 0.055], ["Si", 0.4993, 0.3328, 0.055], ["Si", 0.6656, 0.6662, 0.0554], ["Si", 0.8338, 0.9999, 0.0549], ["Si", 0.6661, 0.1661, 0.0551], ["Si", 0.8332, 0.4993, 0.0555], ["Si", 0.0008, 0.8335, 0.055], ["Si", 0.9996, 0.3331, 0.0553], ["C", 0.1667, 0.5, 0.069], ["C", 0.3333, 0.8333, 0.069], ["C", 0.1667, 1.0, 0.069], ["C", 0.3333, 0.3333, 0.069], ["C", 0.5, 0.6667, 0.069], ["C", 0.5, 0.1667, 0.069], ["C", 0.6667, 0.5, 0.069], ["C", 0.8333, 0.8333, 0.069], ["C", 0.6667, 1.0, 0.069], ["C", 0.8333, 0.3333, 0.069], ["C", 0.0, 0.6667, 0.069], ["C", 0.0, 0.1667, 0.069], ["Si", 0.1667, 0.5, 0.1106], ["Si", 0.3333, 0.8333, 0.1106], ["Si", 0.1667, 1.0, 0.1106], ["Si", 0.3333, 0.3333, 0.1106], ["Si", 0.5, 0.6667, 0.1106], ["Si", 0.5, 0.1667, 0.1106], ["Si", 0.6667, 0.5, 0.1106], ["Si", 0.8333, 0.8333, 0.1106], ["Si", 0.6667, 1.0, 0.1106], ["Si", 0.8333, 0.3333, 0.1106], ["Si", 0.0, 0.6667, 0.1106], ["Si", 0.0, 0.1667, 0.1106], ["C", 0.1667, 0.6667, 0.1245], ["C", 0.3333, 0.0, 0.1245], ["C", 0.1667, 0.1667, 0.1245], ["C", 0.3333, 0.5, 0.1245], ["C", 0.5, 0.8333, 0.1245], ["C", 0.5, 0.3333, 0.1245], ["C", 0.6667, 0.6667, 0.1245], ["C", 0.8333, 0.0, 0.1245], ["C", 0.6667, 0.1667, 0.1245], ["C", 0.8333, 0.5, 0.1245], ["C", 0.0, 0.8333, 0.1245], ["C", 0.0, 0.3333, 0.1245], ["Si", 0.1667, 0.6667, 0.1659], ["Si", 0.3333, 0.0, 0.1659], ["Si", 0.1667, 0.1667, 0.1659], ["Si", 0.3333, 0.5, 0.1659], ["Si", 0.5, 0.8333, 0.1659], ["Si", 0.5, 0.3333, 0.1659], ["Si", 0.6667, 0.6667, 0.1659], ["Si", 0.8333, 0.0, 0.1659], ["Si", 0.6667, 0.1667, 0.1659], ["Si", 0.8333, 0.5, 0.1659], ["Si", 0.0, 0.8333, 0.1659], ["Si", 0.0, 0.3333, 0.1659], ["C", 1.0, 0.5, 0.1796], ["C", 0.1667, 0.8333, 0.1796], ["C", 0.0, 0.0, 0.1796], ["C", 0.1667, 0.3333, 0.1796], ["C", 0.3333, 0.6667, 0.1796], ["C", 0.3333, 0.1667, 0.1796], ["C", 0.5, 0.5, 0.1796], ["C", 0.6667, 0.8333, 0.1796], ["C", 0.5, 1.0, 0.1796], ["C", 0.6667, 0.3333, 0.1796], ["C", 0.8333, 0.6667, 0.1796], ["C", 0.8333, 0.1667, 0.1796], ["Si", 1.0, 0.5, 0.2212], ["Si", 0.1667, 0.8333, 0.2212], ["Si", 0.0, 0.0, 0.2212], ["Si", 0.1667, 0.3333, 0.2212], ["Si", 0.3333, 0.6667, 0.2212], ["Si", 0.3333, 0.1667, 0.2212], ["Si", 0.5, 0.5, 0.2212], ["Si", 0.6667, 0.8333, 0.2212], ["Si", 0.5, 1.0, 0.2212], ["Si", 0.6667, 0.3333, 0.2212], ["Si", 0.8333, 0.6667, 0.2212], ["Si", 0.8333, 0.1667, 0.2212], ["C", 0.1667, 0.6667, 0.2351], ["C", 0.3333, 0.0, 0.2351], ["C", 0.1667, 0.1667, 0.2351], ["C", 0.3333, 0.5, 0.2351], ["C", 0.5, 0.8333, 0.2351], ["C", 0.5, 0.3333, 0.2351], ["C", 0.6667, 0.6667, 0.2351], ["C", 0.8333, 0.0, 0.2351], ["C", 0.6667, 0.1667, 0.2351], ["C", 0.8333, 0.5, 0.2351], ["C", 0.0, 0.8333, 0.2351], ["C", 0.0, 0.3333, 0.2351], ["H", 0.1667, 0.6667, 0.2586], ["H", 0.3333, 0.0, 0.2586], ["H", 0.1667, 0.1667, 0.2586], ["H", 0.3333, 0.5, 0.2586], ["H", 0.5, 0.8333, 0.2586], ["H", 0.5, 0.3333, 0.2586], ["H", 0.6667, 0.6667, 0.2586], ["H", 0.8333, 0.0, 0.2586], ["H", 0.6667, 0.1667, 0.2586], ["H", 0.8333, 0.5, 0.2586], ["H", 0.0, 0.8333, 0.2586], ["H", 0.0, 0.3333, 0.2586], ["Ga", 0.3306, 0.38, 0.7284], ["Ga", 0.7152, 0.038, 0.7215], ["O", 0.1648, 0.1198, 0.8524], ["O", 0.0323, 0.6278, 0.6862], ["O", 0.4922, 0.4988, 0.6385], ["O", 0.0234, 0.0102, 0.9634], ["O", 0.3799, 0.3055, 0.7601], ["O", 0.4958, 0.9977, 0.6382], ["O", 0.1659, 0.3362, 0.9648], ["O", 0.22, 0.4224, 0.8518], ["O", 0.6686, 0.3316, 0.964], ["Ga", 0.1861, 0.0555, 0.9342], ["O", 0.7055, 0.2244, 0.7672], ["Ga", 0.2674, 0.0993, 0.7546], ["O", 0.1219, 0.0618, 0.7286], ["O", 0.6749, 0.8262, 0.9628], ["Ga", 0.6637, 0.6592, 0.9487], ["O", 0.8269, 0.1696, 0.6376], ["O", 0.0045, 0.2175, 0.6913], ["O", 0.0248, 0.9363, 0.9109], ["O", 0.8597, 0.021, 0.8124], ["O", 0.7959, 0.3333, 0.9111], ["Ga", 0.5761, 0.471, 0.7773], ["O", 0.9321, 0.4683, 0.748], ["O", 0.5291, 0.6835, 0.8643], ["Ga", 0.6262, 0.4345, 0.8349], ["O", 0.3515, 0.7645, 0.9064], ["Ga", 0.8301, 0.3292, 0.9495], ["Sr", 0.9167, 0.856, 0.7821], ["O", 0.2738, 0.4722, 0.907], ["Sr", 0.2167, 0.2969, 0.8061], ["Ga", 0.5625, 0.7176, 0.7388], ["Ga", 0.8573, 0.3035, 0.8762], ["O", 0.1825, 0.8366, 0.6374], ["O", 0.3151, 0.9341, 0.6909], ["Ga", 0.2392, 0.0256, 0.8257], ["O", 0.5495, 0.8856, 0.7407], ["O", 0.2092, 0.6969, 0.7395], ["Ga", 0.2058, 0.5361, 0.7573], ["Sr", 0.9722, 0.674, 0.9269], ["O", 0.3771, 0.5679, 0.7379], ["O", 0.4994, 0.989, 0.9631], ["O", 0.1689, 0.0477, 0.7894], ["O", 0.7074, 0.6403, 0.9116], ["O", 0.3094, 0.9775, 0.915], ["O", 0.853, 0.072, 0.751], ["Ga", 0.5498, 0.1168, 0.8401], ["O", 0.4299, 0.7733, 0.6881], ["O", 0.3233, 0.6716, 0.6375], ["O", 0.6863, 0.3554, 0.6375], ["O", 0.9691, 0.2014, 0.88], ["Ga", 0.3734, 0.8613, 0.7211], ["O", 0.1741, 0.3353, 0.6376], ["Ga", 0.884, 0.4394, 0.7894], ["O", 0.3336, 0.1743, 0.6382], ["Ga", 0.7423, 0.3405, 0.7312], ["Ga", 0.0221, 0.6407, 0.7254], ["O", 0.6282, 0.6758, 0.7041], ["O", 0.0382, 0.8573, 0.8315], ["Sr", 0.0636, 0.8839, 0.6762], ["Ga", 0.3447, 0.6157, 0.8794], ["O", 0.758, 0.958, 0.6899], ["O", 0.9684, 0.4758, 0.858], ["O", 0.0263, 0.6063, 0.809], ["Ga", 0.5985, 0.786, 0.6738], ["O", 0.3556, 0.3308, 0.6926], ["Sr", 0.5077, 0.2479, 0.9178], ["O", 0.1723, 0.8207, 0.9631], ["O", 0.9139, 0.7314, 0.7302], ["O", 0.2754, 0.6936, 0.851], ["O", 0.7249, 0.4564, 0.7993], ["O", 0.9391, 0.3109, 0.8033], ["O", 0.988, 0.4955, 0.9637], ["O", 0.1456, 0.3427, 0.7448], ["O", 0.3577, 0.9844, 0.8516], ["O", 0.638, 0.6787, 0.7714], ["Ga", 0.8478, 0.058, 0.8509], ["O", 0.8513, 0.6689, 0.64], ["Ga", 0.2756, 0.8459, 0.8804], ["Sr", 0.5217, 0.1902, 0.6727], ["O", 0.8349, 0.1719, 0.9641], ["Ga", 0.3355, 0.3371, 0.653], ["Ga", 0.3044, 0.4916, 0.9461], ["O", 0.8362, 0.9001, 0.8706], ["Ga", 0.1296, 0.5227, 0.8314], ["O", 0.67, 0.8309, 0.638], ["Ga", 0.8537, 0.5115, 0.6571], ["Ga", 0.6999, 0.7034, 0.8752], ["Ga", 0.8018, 0.1289, 0.7891], ["Ga", 0.0242, 0.1629, 0.7277], ["O", 0.9911, 0.0098, 0.6401], ["O", 0.647, 0.4458, 0.7419], ["O", 0.3823, 0.0143, 0.7498], ["Ga", 0.0372, 0.9329, 0.8707], ["O", 0.4868, 0.5084, 0.9629], ["Sr", 0.8599, 0.0164, 0.928], ["O", 0.7722, 0.6109, 0.8514], ["O", 0.992, 0.4892, 0.6367], ["O", 0.7503, 0.4514, 0.6932], ["Sr", 0.4891, 0.7218, 0.814], ["Ga", 0.7372, 0.593, 0.714], ["Ga", 0.897, 0.0886, 0.6617], ["O", 0.5981, 0.2912, 0.8599], ["O", 0.681, 0.1773, 0.7092], ["Ga", 0.1812, 0.2821, 0.8813], ["O", 0.2606, 0.2211, 0.9096], ["O", 0.8174, 0.6566, 0.9659], ["Ga", 0.3419, 0.8396, 0.6567], ["O", 0.0733, 0.7605, 0.8784], ["O", 0.5965, 0.0145, 0.8056], ["O", 0.3328, 0.1586, 0.9628], ["O", 0.4434, 0.153, 0.8088], ["O", 0.2432, 0.5421, 0.7961], ["Ga", 0.5188, 0.0921, 0.779], ["Sr", 0.1519, 0.4898, 0.6733], ["Ga", 0.9696, 0.658, 0.8443], ["O", 0.4923, 0.4639, 0.8142], ["O", 0.3311, 0.6639, 0.9635], ["O", 0.7164, 0.1234, 0.8591], ["Ga", 0.3439, 0.8562, 0.9418]]}, "definitions": "The barrier for holes is the channel's valence edge less the insulator's, and that for electrons is the insulator's conduction edge less the channel's. By our own rule, the glass's valence edge passes over one filled level for every 20 anions, which in oxides usually puts it 0.2 to 0.7 eV under the highest, and with nitrogen can put it further. Its conduction edge passes over up to as many empty levels that are spread over fewer than ten atoms.", "run_times": ["r²SCAN and HSE06 on the channel's crystal (8 atoms): 8 s on 16 vCPUs (Intel Xeon).", "melt, quench and vibrations of the glass with PET-MAD, 6 runs (120 atoms): 3,420 to 3,560 s each on 4 vCPUs (AMD EPYC).", "r²SCAN relaxation of the glass in the DFT code, 6 runs (120 atoms): 211 to 1,237 s each on 16 vCPUs (AMD EPYC).", "levels of the glass in the DFT code, once with HSE06 and twice with dielectric-dependent PBE0, 6 runs (120 atoms): 498 to 1,607 s each on 16 vCPUs (AMD EPYC, Intel Xeon).", "melt and quench of the insulator on the channel with PET-MAD, 10 runs (288 atoms): 855 to 1,769 s each on 16 vCPUs (AMD EPYC, Intel Xeon).", "r²SCAN relaxation of the stack in the DFT code, 10 runs (384 atoms): 223 to 893 s each on 16 vCPUs (AMD EPYC, Intel Xeon)."]}